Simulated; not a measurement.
{"formula": "La3GeTe2", "space_group": "C2/c", "property": "electric field gradients and quadrupole couplings", "method": {"name": "r²SCAN+rVV10", "program": "dft", "known_error": "In our tests on 74 crystals, 83 quadrupole couplings of various elements lay typically 10% from the measured ones, and within 25% four times in five, though small ones can be far off."}, "notes": ["The gradients are for atoms at rest. Vzz is the tensor's principal value of largest size. A coupling is the size of eQVzz/h, for the isotope's tabulated quadrupole moment Q (Stone, IAEA, INDC(NDS)-0833, 2021). A site's number counts its element's sites in the structure's order.", "Spin–orbit coupling is left out, which can move the gradients at and beside Te. In our tests it moved some heavy elements' by next to nothing, and Bi's in Bi₂Se₃ by over half."], "caution": "Some of these results are doubtful; see the notes after them.", "values": {"sites": {"La1": {"Vzz_1e21_V_per_m2": -8.39, "asymmetry": 0.05, "Vzz_axis": "towards a neighbouring Ge", "isotope": "139La", "quadrupole_coupling_size_MHz": 41.8, "highest_NQR_line_MHz": 8.95}, "La2": {"Vzz_1e21_V_per_m2": 3.64, "asymmetry": 0.38, "Vzz_axis": "towards a neighbouring Te", "isotope": "139La", "quadrupole_coupling_size_MHz": 18.1, "highest_NQR_line_MHz": 3.83}, "Ge": {"Vzz_1e21_V_per_m2": -2.02, "asymmetry": 0.0, "isotope": "73Ge", "quadrupole_coupling_size_MHz": 9.56, "highest_NQR_line_MHz": 1.59}, "Te1": {"Vzz_1e21_V_per_m2": -2.74, "asymmetry": 0.32}, "Te2": {"Vzz_1e21_V_per_m2": 5.51, "asymmetry": 0.09}}}, "structure": {"cell": {"a": 7.909, "b": 13.56, "c": 7.802, "beta": 109.59}, "sites": [["La", "4c", 0.25, 0.25, 0], ["La", "8f", 0.2248, 0.0757, 0.4975], ["Ge", "4e", 0, 0.9124, 0.25], ["Te", "4e", 0, 0.2566, 0.25], ["Te", "4e", 0, 0.5821, 0.25]], "relaxed_in": "r²SCAN+rVV10", "starting_structure": "a calculated one from the Alexandria database"}, "ground_state": {"method": "r²SCAN+rVV10", "program": "dft", "energy_above_hull_meV_per_atom": 13, "magnetic_order": "none"}, "notes_on_the_results": {"notes": ["At Ge, Te1 and Te2, a coarser mesh of k-points may change the gradient by up to a quarter, or by 0.04 × 10²¹ V/m² where it is small.", "The remaining notes are on the crystal's structure and ground state.", "The crystal lies 13 meV per atom above another structure of this formula, one from Alexandria in space group Fddd."]}, "run_times": {"this_property": ["r²SCAN+rVV10 single point with electric field gradients, 2 runs (12 atoms): 23 s (8×8×8 k-mesh) and 28 s (294 k-points) on 16 vCPUs."]}}